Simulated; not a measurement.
{"formula": "In2AsSe", "space_group": "R-3m", "property": "pair of antisites", "of": {"defect": "As and In on each other's sites", "charge": 0}, "method": {"name": "r²SCAN supercell, relaxed in a fixed cell", "program": "dft", "known_error": "It wasn't checked against measurement; in our tests larger cells changed it by up to 0.52 eV, and may change it by more where the two atoms aren't neighbours or leave their sites."}, "notes": ["Two nearby atoms of unlike elements, from among As and In, were exchanged in a supercell of 48 atoms that repeats every 10.8 Å, and all atoms were relaxed in the fixed cell."], "structure": {"cell": {"a": 4.069, "c": 19.889}, "sites": [["In", "6c", 0, 0, 0.2556], ["As", "3a", 0, 0, 0], ["Se", "3b", 0, 0, 0.5]], "relaxed_in": "r²SCAN", "starting_structure": "a calculated one from the Alexandria database"}, "values": {"energy_to_exchange_two_nearby_atoms_eV": 1.84}, "ground_state": {"method": "r²SCAN", "program": "dft", "energy_above_hull_meV_per_atom": 117, "magnetic_order": "none"}, "notes_on_the_results": {"notes": ["The pair is As–In (2.81 Å), whose exchange takes 1.84 eV.", "The mean distance to the atoms that were nearest to each site goes from 2.81 to 2.90 Å with In on As's site (5 In and 1 As, which end at 2.70 to 3.00 Å) and from 2.88 to 2.89 Å with As on In's site (1 In, 2 As and 3 Se, which end at 2.48 to 3.27 Å). Those atoms are each site's nearest before the swap, and needn't be so afterwards.", "A learned potential (PET-OMat) gave DFT its first guess, and found no other low minimum by pushing the atoms around this pair, leaving aside any in which it goes back."]}, "run_times": {"this_property": ["The learned potential PET-OMat, relaxations of a supercell with an antisite pair (48 atoms, 1 defect position): 31 s on 16 vCPUs (AMD EPYC).", "r²SCAN relaxation in a fixed cell, 2 runs (48 atoms, 16 k-points): 61 s (4 steps) and 64 s (6 steps) on 16 vCPUs (AMD EPYC).", "r²SCAN single point, 2 runs (4 atoms): 7 s (192 k-points) and 29 s (1,536 k-points) on 4 vCPUs (AMD EPYC).", "r²SCAN single point (48 atoms, 128 k-points): 3.5 min on 16 vCPUs (AMD EPYC).", "Together these used 1.7 vCPU-hours.", "Its runs, timed or not, include those on the perfect crystal."]}}